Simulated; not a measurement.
{"formula": "Mg5Ag2Ga2", "space_group": "C2/m", "property": "orbital make-up of the electronic states", "method": {"name": "r²SCAN, with Löwdin's projections of the states", "program": "our DFT code", "known_error": "In our tests on 61 crystals, our DFT code and VASP agreed within 0.05 eV on a centre and 1 point on a share nine times in ten, but another choice of orbitals often changes a share by 10 to 60% of itself, and typically moves a centre by 0.1 eV, or by 0.3 for an early metal's d and 0.7 for a metal's p."}, "notes": ["Our DFT code projects the states on free atoms' orbitals, made orthogonal by Löwdin's method, and our own script averages over energy, so counts and shares are approximate.", "A shell's centre is the mean energy of the middle 80% of its filled states, over all its element's atoms, and its marks are the means around their 10% and 90% points. Its count includes its share of the bonds, so a formally empty shell has one too.", "Energies are from the Fermi level, and states are counted down to −12 eV, or −17 for Ga 4s and Ga 4p. A shell may have gaps between its marks, so its centre is a mean and needn't be a level. Weight in a distant band can pull a mark far out, and the centre too.", "Densities of states are of both spins, and are converged to about 5%, except beside narrow peaks and in dips. Those at the Fermi level are averaged over about 0.1 eV, so beside a steep edge they take in its tail."], "caution": "Some of these results are doubtful; see the notes after them.", "values": {"filled_shells": {"Ag 4d": {"electrons_per_atom": 9.9, "centre_eV": -5.53, "lower_mark_eV": -6.0, "upper_mark_eV": -4.8}, "Ga 4s": {"electrons_per_atom": 1.4, "centre_eV": -6.73, "lower_mark_eV": -9.4, "upper_mark_eV": -2.1}, "Ga 4p": {"electrons_per_atom": 3.1, "centre_eV": -3.15, "lower_mark_eV": -6.9, "upper_mark_eV": -0.8}}, "states_at_the_fermi_level_per_eV_per_atom": 0.26, "mean_states_per_eV_per_atom_in_ranges_from_the_fermi_level": {"−1.5 to 0 eV": 0.29, "−0.3 to 0 eV": 0.26, "0 to 0.3 eV": 0.28, "0 to 1.5 eV": 0.33}, "shares_at_the_fermi_level_percent": {"Ga 4p": 26, "Ga 4s": 8, "Ag 4d": 3, "the rest": 63}, "states_at_the_fermi_level_per_eV_per_atom_of_its_element": {"Ag 4d": 0.034, "Ga 4s": 0.094, "Ga 4p": 0.3}}, "structure": {"cell": {"a": 9.626, "b": 4.199, "c": 8.651, "beta": 96.29}, "sites": [["Mg", "2a", 0, 0, 0], ["Mg", "4i", 0.0714, 0, 0.6631], ["Mg", "4i", 0.3711, 0, 0.7912], ["Ag", "4i", 0.3222, 0, 0.1178], ["Ga", "4i", 0.227, 0, 0.4104]], "relaxed_in": "r²SCAN", "starting_structure": "a calculated one from the Alexandria database"}, "ground_state": {"method": "r²SCAN", "program": "our DFT code", "energy_above_hull_meV_per_atom": 75, "magnetic_order": "none"}, "notes_on_the_results": {"notes": ["Within 1.5 eV of the Fermi level the density of states, per eV and atom and averaged over about 0.1 eV, is highest (0.36) at −1.10 eV. Within 1.5 eV of the Fermi level it is lowest (0.20) at −0.35 eV.", "The rest of the states lies in shells that aren't named, such as most elements' outer s, or in no orbital, as between the atoms. At the Fermi level it is so large that the named shells are a poor description. Most metals' empty p shells aren't projected on, so their neighbours' counts and shares take in part of that weight."]}, "run_times": {"this_property": ["Our DFT code, r²SCAN single point with density of states (9 atoms, 324 k-points, 2,312-point k-mesh for the density of states): 37 s on 16 vCPUs (Intel Xeon)."]}}